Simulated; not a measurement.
{"formula": "Nd3VO4Se3", "space_group": "Pm", "property": "magnetic ground state among collinear orders", "method": {"name": "r²SCAN", "program": "our DFT code", "known_error": "On insulators without a U in our tests, it told rightly whether a magnet has a net moment or is an antiferromagnet in 124 of 135, missed measured ordered moments by 0.4 μB on average, and gave an order to 9 of 22 that really have none. Its competing phases and elements may have used any of our builds. Put on one zero, their energies agreed within 0.13 meV per atom in nine of ten, but about one magnetic run in fifty ended in another state."}, "notes": ["The moments are spins alone, and a site's is that within a sphere whose radius is about 0.4 of its atom's shortest bond.", "Nd is calculated as trivalent, with its 4f electrons held in the core, so their moment and levels are left out. Its PAW file is pslibrary's, regenerated with an added f projector that was set by agreement with VASP."], "caution": "Some of these results are doubtful; see the notes after them.", "structure": {"cell": {"a": 4.048, "b": 8.251, "c": 6.637, "beta": 106.63}, "sites": [["Nd", "1a", 0, 0, 0], ["Nd", "2c", 0.3351, 0.2635, 0.6563], ["V", "1b", 0.9855, 0.5, 0.9497], ["O", "1a", 0.4035, 0, 0.802], ["O", "1b", 0.4187, 0.5, 0.8595], ["O", "2c", 0.9217, 0.2741, 0.8444], ["Se", "1b", 0.9683, 0.5, 0.3217], ["Se", "2c", 0.6642, 0.1505, 0.3118]], "relaxed_in": "r²SCAN", "starting_structure": "a calculated one from the Open Quantum Materials Database"}, "values": {"magnetic_order_without_4f_moments": "ferromagnetic", "kind_of_order_is_decided_in_this_method": false, "net_moment_without_4f_moments_μB_per_formula_unit": 2.0, "magnetisation_without_4f_moments_T": 0.11, "site_moments_without_4f_moments_μB": {"V": 1.5}, "list_of_orders": [{"order": "parallel spins", "energy_meV_per_magnetic_atom": 0}, {"order": "spins opposed in none of the V–V pairs at 4.05 Å, none at 6.64 Å and all at 8.25 Å", "energy_meV_per_magnetic_atom": 0.1}, {"order": "spins opposed in all of the V–V pairs at 4.05 Å, none at 6.64 Å and none at 8.25 Å", "energy_meV_per_magnetic_atom": 0.6}, {"order": "spins opposed in all of the V–V pairs at 4.05 Å, none at 6.64 Å and all at 8.25 Å", "energy_meV_per_magnetic_atom": 0.7}]}, "ground_state": {"method": "r²SCAN", "program": "our DFT code", "energy_above_hull_meV_per_atom": 135}, "notes_on_the_results": {"notes": ["By their coarse meshes of k-points, the list's energies can be several meV off.", "The crystal's relaxation began in space group Amm2 with 11 atoms in the primitive cell, and didn't keep that symmetry.", "The magnetic order is undecided, since the lowest states are too close to rank with confidence. One of them has opposed spins and no net moment, and the values are for another. The pairs that O bridges at over 140° are V–O–V at 4.05 Å (148°).", "No state is clearly lower than this one, of those found from 18 collinear starts. The list's distances and energies, per V, are from rougher runs with fewer k-points, on one structure close to the final one. With the two compared states relaxed and with the full k-points, the best other state (spins opposed in all of the pairs at 4.05 Å, none at 6.64 Å and none at 8.25 Å) lies 0.1 meV per V lower. That is so slight that parallel spins are shown by convention. In the rougher runs, an opposed order at +0.7 meV per V has a gap in r²SCAN that is 0.31 eV wider than parallel spins'. With the full k-points, and relaxed, the order of another kind that might have come closest (at +0.1 in the rougher runs) lies 0.1 meV per V above this state. The list leaves out further states, from +1.7 up.", "Parallel spins gain 176 meV per V by a distortion that changes the crystal's symmetry, to which an opposed order led, and the comparison allows for that.", "Without a U, the gap in r²SCAN of a compound with moments on an open d shell can be several times too narrow."]}}